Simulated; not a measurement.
{"formula": "NaCrVO5", "space_group": "C2/c", "property": "refractive index and optical absorption", "method": {"name": "r²SCAN+U by independent particles, moved to HSE06's gap, without excitons, local fields, phonons or spin–orbit coupling", "program": "dft", "known_error": "Our tests don't cover a spectrum that fails its checks."}, "notes": ["HSE06 can hold up moments and open a false gap in a compound that is really a metal, as many with one d electron or a mixed valence are.", "The remaining notes are on the crystal's structure and ground state.", "r²SCAN+U can choose the wrong magnetic order, or give one to a crystal that really has none."], "caution": "Some of these results are doubtful; see the notes after them.", "values": {"refractive_index_at_589_nm": null, "onset_of_direct_absorption_at_1_per_μm_eV": null}, "structure": {"cell": {"a": 6.715, "b": 8.782, "c": 6.964, "beta": 113.37}, "sites": [["Na", "4e", 0, 0.3228, 0.25], ["Cr", "4a", 0, 0, 0], ["V", "4e", 0, 0.6794, 0.25], ["O", "4e", 0, 0.0513, 0.25], ["O", "8f", 0.0969, 0.2075, 0.6058], ["O", "8f", 0.198, 0.4382, 0.9115]], "relaxed_in": "r²SCAN+U (U = 1 eV on Cr and 1 eV on V)", "starting_structure": "a calculated one from the Alexandria database"}, "ground_state": {"method": "r²SCAN+U", "program": "dft", "energy_above_hull_meV_per_atom": 36, "magnetic_order": "antiferromagnetic"}, "notes_on_the_results": {"notes": ["The unshifted direct gap is under 0.15 eV. The dipoles grow as one over that gap, and a shift doesn't shrink them, so the absorption near the edge can be far too high. So none of the figures in these notes is given as a value.", "Optical spectrum by independent particles, in the DFT code with r²SCAN+U, without excitons, local fields, phonons or spin–orbit coupling. Every transition is moved up by 1.55 eV, which makes the least direct gap 1.69 eV, as in HSE06. The band gap in HSE06 is 1.54 eV, and without phonons nothing is absorbed between the two.", "The transition across r²SCAN+U's least direct gap is weak: its Kane energy 2|p|²/m is 0.89 eV, as a mean over polarisations. No transition at that point up to 3.0 eV higher has a mean Kane energy of 1 eV. But absorption is strong just above that gap, from transitions at other k-points, so this one doesn't describe the edge, which is given no Kane energy.", "Averaged over polarisations, absorption reaches 1 per μm (10⁴ cm⁻¹) at 1.69 eV, which is 0.16 eV above the band gap of 1.54 eV, and 10 per μm at 1.69 eV. At 589 nm (2.10 eV) it is 103 per μm.", "Some polarisation reaches 1 per μm at 1.69 eV, and at 3.37 eV all of them do, a spread of 1.68 eV. The first polarisation lies along c and the last at 37° from a, 84° apart.", "Up to 9 eV, the mean ε₂, smoothed by 0.1 eV, has peaks of 105 at 1.8 eV, 0.98 at 3.5 eV, 6.3 at 6.0 eV and 5.9 at 7.9 eV.", "With the ions held, the mean permittivity is 15.67 in the static limit, for a long-wave index of 3.96 and a birefringence of 4.111. At 589 nm the mean refractive index is 0.29 (0.46 along c, 2.12 at 29° from a and 2.18 at 17° from b), with a birefringence of 1.722. That photon's energy lies above the direct gap, so the index there is the real part of a complex one, and can change fast with the wavelength. The mean index doesn't rise from 656 nm to 486, where it is 1.42 and 0.07, so it has no Abbe number.", "Sunlight (AM1.5G) offers 27.7 mA/cm² above the band gap of 1.54 eV, of which a film 500 nm thick on a mirror, with no reflection at its front, absorbs 22.6 by direct transitions. With only the radiative loss of a perfect absorber with that gap, the film's efficiency would be 25.7%.", "The shift exceeds the gap that it corrects, so the strength of the absorption near the edge is uncertain. In a magnet one shift for all transitions is crude, and those within an ion's own shell, which colour many such crystals, are missing.", "The remaining notes are on the crystal's structure and ground state.", "In our tests on oxides of tetravalent or pentavalent Cr, so narrow a gap in r²SCAN with a U was typically a quarter of HSE06's. So it may be several times too narrow, though the only one that we could set against measurement was too wide."]}, "run_times": {"this_property": ["HSE06 single point with band energies (32 atoms, 24 k-points, bands at 11 k-points, spin-polarised): 4.2 min on 16 vCPUs (Intel Xeon).", "r²SCAN+U single point with independent-particle optics (32 atoms, 120 k-points, 258 bands, k·p interpolation between the k-points, spin-polarised): 5.2 min on 16 vCPUs (Intel Xeon).", "r²SCAN+U single point with independent-particle optics (32 atoms, 120 k-points, 1 k-point for the optics, 77 empty bands, spin-polarised): 4.0 min on 16 vCPUs (Intel Xeon).", "Together these used 3.6 vCPU-hours."]}}